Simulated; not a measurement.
{"step": "Hf(NH2)F2* + H* → Hf(NH2)F* + HF*", "face": "HfN(100)", "about": "Part of a network of reactions for the thermal atomic layer deposition of HfN on itself. The slab was cut from the crystal at rev-vdW-DF2's lattice (a = 4.529 Å), and is 6.9 Å thick, with its lowest 50% of atoms held and Hf and N outermost. In rev-vdW-DF2 it had the lowest surface energy of 6 endings with the film's own formula, of 6 low-index faces that aren't polar, each in its smallest cell. In rev-vdW-DF2's tests of this slab with Cl, CO and an adatom, a finer k-mesh than the energies' moved an energy of adsorption by up to 0.02 eV (1.1%), a wider cell (where the site was the same) by 0.01 eV (0.6%), and more held layers by 0.07 eV (3.0%), where the percentages are of those energies' mean size. Its low work function can bring the program's warning of density in the vacuum, but 7.5 Å more vacuum moved the energies of NH₃, NH₂ and Br by at most 0.001 eV (0.1% of their binding). Vibrations are taken on a rigid slab, so by the reduced mass the stretch of a bond to one of its N, other than H's, can be a quarter or more too low.", "method": "Plane-wave PAW DFT in our DFT code. rev-vdW-DF2 made the structures and vibrations, from starts that learned potentials proposed, and r²SCAN+rVV10, optB88-vdW and RPBE are single points on those structures. optB88-vdW is close kin to rev-vdW-DF2, so their agreement shows little, and RPBE has no dispersion, so it binds large fragments too weakly. A star marks what is adsorbed. Each fragment is alone in its cell on a clean face, where a film that grows is crowded and rough. Energies are electronic, with no zero-point energy unless they say so. The slab is Hf40N40, with its lowest 40 atoms held, in a cell of 1.03 nm² by 25 Å, with a dipole correction. Its k-mesh is 2×2 shifted for structures and 3×3 for energies, which are extrapolated from a Gaussian smearing of 0.2 eV. Each energy had a search for lower electronic states. rev-vdW-DF2's also tested for a magnet, and the other methods have spin only where it found one. Wavenumbers are with the slab held still, so by the reduced mass the stretch of a bond to one of its atoms is too low, by up to about half where that atom is much the lighter. Reactants and products are each at their lowest found, and apart, from runs that aren't among those timed here. Atoms count as bonded within 1.22 times the sum of their covalent radii plus 0.1 Å, and hollows of different stacking aren't told apart.", "search": "The learned potential PET-MAD began 36 scans and 80 guesses with the bonds half made, and refined the lowest, which it also tried at 24 other places. Another learned potential climbed from 32 copies of the lowest tops. DFT tried 2 of the lowest paths, and a lower one may exist. Moves between sites and conformers are taken to be faster than the step. One calculator jumped between all these structures, which is the likely cause of any warning on its trajectory's energy.", "known_errors": ["Against 15 barriers of small molecules on Ru, Rh, Ir and NiAl, derived from measurements (three are those of functionals that match molecular beams, one of them RPBE), the mean absolute error was 0.41 eV (46% of the mean size) in rev-vdW-DF2, 0.50 (55%) in r²SCAN+rVV10, 0.35 (39%) in optB88-vdW and 0.16 (18%) in RPBE. On average rev-vdW-DF2 put the 7 from the gas 0.56 eV (77%) too low, the 5 splittings on the surface 0.29 eV (31%) too low and the 3 recombinations 0.28 eV (22%) too high. In rev-vdW-DF2, 29 differences between them of over 0.2 eV (0.87 on average) were 58% off, and 86% had the right sign. So rev-vdW-DF2 missed our pass mark (0.2 eV and 25%, with differences under 50% off and 85% right in sign). RPBE met it. Trends between faces are barely tested. No measured case had a halogen, a precursor or a large ligand, or was on Mo or a silicide.", "In all 26 whole reactions that were checked against tabulated enthalpies (of metal halides, carbonyls and RuO₄), all four methods put the way from the gaseous precursor to the film too far uphill, by a mean 1.6 to 1.9 eV a molecule (47% to 57% of the mean size). Their spread doesn't show this error, and how it's shared among the steps is unknown.", "A random 162 steps were searched again on PET-MAD alone, about three times as hard and from another seed. In rev-vdW-DF2 its top was over 0.1 eV lower (about 14% of a typical barrier) in 24, and that much higher in 11. Only 10 of the lower ones were converged saddles that lead to the products, and those were at most 0.5 eV lower.", "As a test of the program alone, VASP made r²SCAN+rVV10 single points on the same structures for 1099 steps of smaller fragments without spin. Its barriers differed from our DFT code's by a mean 0.004 eV (0.6% of their mean size), and by at most 0.03."], "outcome": "On the lowest proposed path DFT couldn't converge this step's saddle, so the barrier is only an estimate, which may be too high or too low. The top is no stationary point: DFT relaxed it with its reacting coordinates held where PET-MAD's path was highest, and with springs on any other bond within the adsorbate that was about to part. ", "in_rev-vdW-DF2": {"apart": {"Hf(NH2)F2*": "Hf to 4 Hf and 1 N; F to 1 Hf; N to 1 Hf", "H*": "H to 1 Hf", "Hf(NH2)F*": "Hf to 4 Hf and 1 N; F to 1 Hf; N to 1 Hf"}, "at_the_top": {"bonds_to_the_slab_Å": {"Hf1–N(s)": [2.04], "Hf1–Hf(s)": [3.09, 3.1, 3.11, 3.12], "F3–Hf(s)": [2.25], "N4–Hf(s)": [2.35]}, "own_bonds_Å": {"Hf1–F3": 2.06, "Hf1–N4": 2.16, "N4–H5": 1.03, "N4–H6": 1.03, "F2–H7": 0.98}, "bader_charge_e": -0.36, "bader_charges_e": {"Hf1": 1.25, "F2": -0.8, "F3": -0.8, "N4": -1.36, "H5": 0.34, "H6": 0.34, "H7": 0.65}, "work_function_eV": {"clean": 2.87, "with_it": 3.04}, "d_band_centre_of_the_bonded_atoms_when_clean_eV": 1.44, "largest_move_of_a_slab_atom_Å": 0.13, "wavenumbers_cm-1": "72i 41i 73 92 128 142 165 176 244 299 425 437 485 598 631 694 769 1461 2914 3319 3402"}}, "notes": ["HF* has no energy, as it relaxed to F* + H*."], "doubts": ["Some of these results are doubtful; see the notes after them."], "notes_on_the_results": {"doubts": ["No minimum was found for HF on this face, so the barrier leaves out the products. With HF as a gas they lie 2.93 eV above the reactants in rev-vdW-DF2, and 0.39 eV above this top, so freeing it takes at least that much more."]}, "run_times": ["a search for a fragment's poses with the learned potential PET-MAD (86 atoms): 348 s on 16 vCPUs (AMD EPYC).", "a search for a step's saddles with the learned potential PET-MAD (87 atoms): 3,561 s on 16 vCPUs (AMD EPYC).", "rev-vdW-DF2 search for a saddle and its ends in our DFT code, with the learned potential PET-MAD choosing the steps, 2 runs (87 atoms): 762 to 4,493 s each on 16 vCPUs (AMD EPYC, Intel Xeon).", "rev-vdW-DF2 relaxation of a slab in our DFT code (80 atoms): 41 s on 16 vCPUs (AMD EPYC).", "rev-vdW-DF2 single point on a slab in our DFT code, with a search for lower electronic states, 3 runs (80 to 87 atoms): 50 to 641 s each on 16 vCPUs (AMD EPYC, Intel Xeon).", "r²SCAN+rVV10 single point on a slab in our DFT code, with a search for lower electronic states, 2 runs (80 to 87 atoms): 185 to 608 s each on 16 vCPUs (AMD EPYC, Intel Xeon).", "optB88-vdW single point on a slab in our DFT code, with a search for lower electronic states, 2 runs (80 to 87 atoms): 68 to 108 s each on 16 vCPUs (AMD EPYC).", "RPBE single point on a slab in our DFT code, with a search for lower electronic states, 2 runs (80 to 87 atoms): 60 to 64 s each on 16 vCPUs (AMD EPYC).", "searches for saddles and their ends with a learned potential, and not DFT (87 atoms): 25 s on one shared H100.", "rev-vdW-DF2 force constants of an adsorbate by finite differences in our DFT code, 2 runs (87 atoms): 318 to 589 s each on 16 vCPUs (AMD EPYC)."]}